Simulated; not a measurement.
{"formula": "Ce2(C3H2O6)3·6H2O", "space_group": "R32", "property": "relaxed structure and formation energy", "method": {"name": "r²SCAN+rVV10", "program": "dft", "known_error": "On molecular and organic crystals with hydrogen in our tests, none with a Hubbard U, it put 14 formation energies 0.1 eV per atom below their measured enthalpies, and made volumes 5% too small, on average."}, "notes": ["The hull is built from a list of measured and predicted phases of these elements, in the same method. Most of those were relaxed by a learned potential and then loosely by DFT, which in a few left the potential's cell as it was.", "The formation energy leaves out zero-point energy, which matters with so much hydrogen.", "A label such as H1 counts that element's sites, in the structure's order.", "The formation energy is relative to fcc Ce, H₂ molecules, graphite and O₂ molecules.", "Our list of phases has no other structure of this formula, so none was compared.", "r²SCAN leaves the 4f electron of trivalent Ce at the Fermi level, which can make an insulator a metal. A partly filled 4f shell has several states in r²SCAN, and a calculation can end in one that is up to 0.1 eV per atom above the lowest.", "r²SCAN+rVV10 can choose the wrong magnetic order, or give one to a crystal that really has none.", "The moment on Ce is the spin alone, without the orbital moment, which opposes the spin and is usually larger."], "caution": "Some of these results are doubtful; see the notes after them.", "values": {"formation_energy_eV_per_atom": -1.346, "energy_above_hull_meV_per_atom": 72, "cohesive_energy_eV_per_atom": 4.9, "band_gap_eV": 1.11, "gap_is_direct": true, "least_direct_gap_eV": 1.11, "density_g_per_cm3": 2.32, "volume_Å3_per_atom": 10.67, "magnetic_order": "antiferromagnetic", "kind_of_order_is_decided_in_this_method": false, "net_moment_μB_per_formula_unit": 0.0, "dimensions_of_bonding": 2, "is_polar": false, "nearest_neighbours_Å": {"H–O": 0.97, "C–O": 1.25, "Ce–O": 2.44}, "neighbours": {"Ce": "9 O (3 at 2.44, 3 at 2.52 and 3 at 2.56 Å)", "H1 and H3": "1 O at 0.99 to 1.00 Å, facing 1 O at 1.59 to 1.68 Å (O–H···O 171 to 174°)", "H2": "1 O at 0.97 Å, facing 1 O at 1.89 Å (O–H···O 174°)", "C1": "2 O at 1.39 Å (113° apart) and 2 C at 1.56 Å", "C2": "2 O at 1.25 and 1.26 Å (126° apart) and 1 C at 1.56 Å", "O1": "2 H at 0.97 and 0.99 Å (108° apart) and 1 Ce at 2.44 Å", "O2": "1 C at 1.26 Å and 1 Ce at 2.52 Å", "O3": "1 C at 1.25 Å", "O4": "1 H at 1.00 Å, 1 C at 1.39 Å and 1 Ce at 2.56 Å"}, "lowest_mixture_of_other_formulas": [{"formula": "H2O", "space_group": "R-3", "share_of_atoms": 0.509, "formation_energy_eV_per_atom": -1.067, "structure_is_from": "the Materials Project"}, {"formula": "Ce2(CO3)3", "space_group": "I2_13", "share_of_atoms": 0.264, "formation_energy_eV_per_atom": -2.42, "structure_is_by_analogy": true}, {"formula": "CO2", "space_group": "Pa-3", "share_of_atoms": 0.17, "formation_energy_eV_per_atom": -1.384, "structure_is_from": "the Materials Project"}, {"formula": "C", "share_of_atoms": 0.057}], "energy_above_that_mixture_meV_per_atom": 72}, "structure": {"cell": {"a": 9.699, "c": 20.828}, "sites": [["Ce", "6c", 0, 0, 0.2284], ["H", "18f", 0.0243, 0.8326, 0.6466], ["H", "18f", 0.0922, 0.8434, 0.8749], ["H", "18f", 0.0712, 0.5715, 0.785], ["C", "9d", 0.4625, 0, 0], ["C", "18f", 0.0198, 0.3082, 0.3923], ["O", "18f", 0.0084, 0.8267, 0.1451], ["O", "18f", 0.0356, 0.2744, 0.7606], ["O", "18f", 0.0568, 0.492, 0.2674], ["O", "18f", 0.058, 0.8577, 0.3187]], "relaxed_in": "r²SCAN+rVV10", "before_relaxation": {"source": "a measured one from the Crystallography Open Database", "space_group": "R32", "cell": {"a": 9.719, "c": 21.191}, "sites": [["Ce", "6c", 0, 0, 0.2312], ["H", "18f", 0.004, 0.805, 0.6502], ["H", "18f", 0.072, 0.82, 0.8734], ["H", "18f", 0.0743, 0.5757, 0.7948], ["C", "9d", 0.4623, 0, 0], ["C", "18f", 0.0212, 0.3096, 0.3916], ["O", "18f", 0.0104, 0.828, 0.1472], ["O", "18f", 0.0326, 0.2702, 0.7596], ["O", "18f", 0.053, 0.4873, 0.2688], ["O", "18f", 0.0582, 0.8583, 0.3197]]}}, "measured": ["Measured at an unlisted temperature: a = 9.719 Å and c = 21.191 Å (CrystEngComm, 2012; COD 7207587). The relaxed volume is 2.1% smaller. In the measured cell, the relaxed fractional coordinates put every atom but H within 0.06 Å of its measured place, and every H within 0.26 Å. A measured place of H is often rough, above all where it was found with X-rays, which hardly see H and put it too near the atom that it is bonded to."], "notes_on_the_results": {"notes": ["DFT reaches this structure both by itself and after a learned potential has taken the relaxation's first steps. No distortion of lower symmetry was looked for, except any that an order of spins or orbitals brings, so the crystal may be unstable against one.", "The strongest bonds, judged by their lengths, form layers, and the shortest contact between those is H–O at 1.68 Å. Between atoms other than H it is O–O at 2.67 Å.", "The magnetic order is undecided, since the states that were compared may fill their orbitals differently.", "The band gap is direct, at Γ.", "Beside the open 4f shell of trivalent Ce, the gap in r²SCAN+rVV10 usually opens at the 4f levels, and one of this size was typically a third of HSE06's in our tests."]}, "run_times": {"relaxation_and_ground_state": ["The learned potential PET-MAD, first guess at the structure, which DFT may not use (53 atoms): 26 s on 4 vCPUs (AMD EPYC).", "r²SCAN+rVV10 single point, 12 runs (spin-polarised): from 59 s (53 atoms, 16 k-points, light settings) to 8.6 min (106 atoms, 8 k-points, light settings) on 16 vCPUs (AMD EPYC), summing to 31 min.", "r²SCAN+rVV10 single point (53 atoms, 16 k-points, light settings): 41 s on 4 vCPUs (AMD EPYC).", "r²SCAN+rVV10 relaxation, 5 runs (53 atoms, spin-polarised): from 2.9 min (3×3×3 k-mesh, 2 steps) to 10 min (80 k-points, 7 steps) on 16 vCPUs (AMD EPYC), summing to 33 min.", "r²SCAN+rVV10 single point with band energies, 2 runs (53 atoms, 80 k-points, spin-polarised): 4.5 min (bands at 3 k-points) and 5.3 min (bands at 38 k-points) on 16 vCPUs (AMD EPYC).", "Together these used 20 vCPU-hours."]}}